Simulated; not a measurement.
{"formula": "Au13Al2", "space_group": "P-1", "property": "plasma frequency and Fermi velocity", "method": {"name": "r²SCAN", "program": "The DFT code and BoltzTraP2 26.3.1", "known_error": "In our tests on 28 metals, its plasma frequencies missed the measured ones by 13% in the median and were mostly too high, most of all in the magnets Fe and FeSn, at 1.7 and 2.6 times the measured."}, "notes": ["BoltzTraP2 interpolated the bands from 9076 irreducible k-points. The sums over the Fermi surface are at 300 K, without spin–orbit coupling. The plasma frequency is Drude's, unscreened. All electrons are taken to have one mean free path λ, which isn't calculated. Correlations that make electrons heavier are left out."], "values": {"plasma_frequency_eV": 6.29, "rms_fermi_velocity_1e5_m_per_s": 9.6, "resistivity_times_mean_free_path_1e-16_ohm_m2": 12.6, "lowest_plasma_frequency_eV": 6.03, "highest_plasma_frequency_eV": 6.59, "resistivity_times_mean_free_path_along_best_axis_1e-16_ohm_m2": 11.9, "resistivity_times_mean_free_path_along_worst_axis_1e-16_ohm_m2": 13.4}, "structure": {"cell": {"a": 5.602, "b": 6.761, "c": 7.488, "alpha": 71.63, "beta": 79.37, "gamma": 75.96}, "sites": [["Au", "1a", 0, 0, 0], ["Au", "2i", 0.0698, 0.4149, 0.7046], ["Au", "2i", 0.1799, 0.1739, 0.2396], ["Au", "2i", 0.2494, 0.5785, 0.9608], ["Au", "2i", 0.2844, 0.0058, 0.6439], ["Au", "2i", 0.4356, 0.3994, 0.3797], ["Au", "2i", 0.4773, 0.8105, 0.1341], ["Al", "2i", 0.1622, 0.7795, 0.4497]], "relaxed_in": "r²SCAN", "starting_structure": "a calculated one from the Alexandria database"}, "ground_state": {"method": "r²SCAN", "program": "dft", "energy_above_hull_meV_per_atom": 24, "magnetic_order": "none"}, "notes_on_the_results": {"notes": ["The plasma frequency is 6.59 eV at 8° from [101], 6.24 at 19° from the normal to the ac plane and 6.03 at 20° from [10−1], with a root mean square of 6.29. On their own k-mesh, these sums have 0.28 states per eV and atom at the Fermi level.", "The resistivity times λ is 11.9 × 10⁻¹⁶ Ω m² at 16° from [111], 12.8 at 13° from [1−10] and 13.4 at 15° from [10−1], with a harmonic mean of 12.6."]}, "run_times": {"this_property": ["r²SCAN single point with band energies, 28 runs (15 atoms, 175 k-points): from 26 s (bands at 148 k-points) to 51 s (bands at 648 k-points) on 16 vCPUs (AMD EPYC), summing to 20 min.", "BoltzTraP2, band interpolation and Boltzmann transport, 3 runs (15 atoms): from 8 s (6 bands, 148 irreducible k-points) to 15 s (7 bands, 1,123 irreducible k-points) on 4 vCPUs (Intel Xeon), summing to 33 s.", "BoltzTraP2, band interpolation and Boltzmann transport, 2 runs (15 atoms, 7 bands): 36 s (3,266 irreducible k-points) and 3.4 min (9,076 irreducible k-points) on 32 vCPUs.", "Together these used 7.5 vCPU-hours."]}}